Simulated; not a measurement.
{"material": "amorphous Sc₀.₆Ta₀.₄O₁.₉ on 4H-SiC", "family": "amorphous insulators on GaN and silicon carbide", "design": {"channel": "4H-SiC", "host": "Sc", "guest": "Ta", "share": 0.4, "nitrogen": 0}, "what": "one periodic stack of amorphous Sc₀.₆Ta₀.₄O₁.₉ and 4H-SiC(0001), with two interfaces", "formula": "Sc19Ta13C120H24O73Si120", "method": "Quenched from the melt with the learned potential PET-MAD, and partly relaxed in r²SCAN with the channel's inner planes held. The barriers use this stack's line-up, HSE06 edges for the channel, and dielectric-dependent PBE0 edges for the vibrating glass. The channel is two mirrored halves, whose backs are capped with hydrogen and face each other across a gap.", "check_against_measurements": {"summary": "Barriers for holes were compared with 18 photoemission values from three groups, mostly of simple oxides on GaN. A change of insulator within one group's values was 0.63 eV off, against 1.03 eV for predicting no change, but among the metal oxides alone it was hardly better than predicting no change. Barriers for electrons failed the same check (1.6 eV off, no better than no change), and oxynitrides, the interface's own dipole and the other properties are unchecked.", "properties": {"barrier for holes": {"bar": "missed, with an error in a change of 0.63 eV, where 0.5 was allowed and predicting no change gives 1.03", "least_change_taken_as_resolved": "0.65 eV"}}, "failed": {"barrier for electrons": "an error in a change of 1.63 eV, against a bar of 0.50 and 1.60 for predicting no change"}}, "known_limit": "Against 12 measured cases on GaN and SiC, ten of this method's conduction edges were within about 0.8 eV, as often high as low. MgO's was about 3 eV too low, and that of an oxide of Al and Ti 1.5 eV too high. So a change in the barrier for electrons between insulators was no better than predicting none.", "caveats": ["By our own rule, a cell is partly crystallised if its cations' strongest Bragg peak is over half a perfect crystal's. Glassy ones have 0.15 to 0.4 of it, and some lie between.", "The hybrid's gaps of these glasses can miss those of real films by about 2 eV either way. Silica's is 9.9 eV against a measured 8.9 (Afanas'ev and Stesmans, 2000), and MgO's barriers on GaN are 2.3 eV for holes and 0.1 for electrons, against a measured 1.2 and 2.8 (Supardan and colleagues, 2019)."], "quench_ps": 13.8, "partly_crystallised": false, "strongest_bragg_peak_of_the_cations": 0.346, "barriers_ev": {"electrons": 0.467, "holes": 2.167}, "r2scan_gap_at_one_k_point_ev": 2.53, "largest_force_left_ev_angstrom": 0.092, "structure_from_learned_potential": {"lattice_angstrom": [[9.228, 5.328, 0.0], [-9.228, 5.328, 0.0], [0.0, 0.0, 43.395]], "sites_fractional": [["Si", 0.0026, 0.5024, 0.632], ["Si", 0.1716, 0.8399, 0.6317], ["Si", 0.0025, 0.0031, 0.6323], ["Si", 0.1712, 0.3379, 0.6313], ["Si", 0.3374, 0.6716, 0.632], ["Si", 0.3363, 0.1697, 0.6302], ["Si", 0.5032, 0.5048, 0.6312], ["Si", 0.6703, 0.8373, 0.6318], ["Si", 0.5022, 0.0046, 0.632], ["Si", 0.6701, 0.3372, 0.6329], ["Si", 0.838, 0.6691, 0.6311], ["Si", 0.8371, 0.1699, 0.6319], ["C", 0.1699, 0.6708, 0.618], ["C", 0.3368, 0.0034, 0.6165], ["C", 0.1692, 0.1703, 0.6174], ["C", 0.3366, 0.5048, 0.6171], ["C", 0.5029, 0.8375, 0.6178], ["C", 0.5033, 0.3377, 0.6176], ["C", 0.6698, 0.6701, 0.6171], ["C", 0.8357, 0.0022, 0.6173], ["C", 0.6687, 0.1695, 0.6179], ["C", 0.8365, 0.5015, 0.6173], ["C", 0.0045, 0.8373, 0.6174], ["C", 0.0041, 0.3369, 0.6171], ["Si", 0.167, 0.6673, 0.5739], ["Si", 0.3339, 0.0003, 0.5733], ["Si", 0.1668, 0.1673, 0.5736], ["Si", 0.3337, 0.5009, 0.5735], ["Si", 0.5004, 0.8342, 0.5738], ["Si", 0.5008, 0.3342, 0.5737], ["Si", 0.6672, 0.6673, 0.5736], ["Si", 0.8336, 0.0001, 0.5738], ["Si", 0.6668, 0.1671, 0.574], ["Si", 0.8338, 0.4999, 0.5738], ["Si", 0.0008, 0.834, 0.5737], ["Si", 0.0006, 0.334, 0.5737], ["C", 0.1667, 0.5, 0.5591], ["C", 0.3333, 0.8333, 0.5591], ["C", 0.1667, 1.0, 0.5591], ["C", 0.3333, 0.3333, 0.5591], ["C", 0.5, 0.6667, 0.5591], ["C", 0.5, 0.1667, 0.5591], ["C", 0.6667, 0.5, 0.5591], ["C", 0.8333, 0.8333, 0.5591], ["C", 0.6667, 1.0, 0.5591], ["C", 0.8333, 0.3333, 0.5591], ["C", 0.0, 0.6667, 0.5591], ["C", 0.0, 0.1667, 0.5591], ["Si", 0.1667, 0.5, 0.5155], ["Si", 0.3333, 0.8333, 0.5155], ["Si", 0.1667, 1.0, 0.5155], ["Si", 0.3333, 0.3333, 0.5155], ["Si", 0.5, 0.6667, 0.5155], ["Si", 0.5, 0.1667, 0.5155], ["Si", 0.6667, 0.5, 0.5155], ["Si", 0.8333, 0.8333, 0.5155], ["Si", 0.6667, 1.0, 0.5155], ["Si", 0.8333, 0.3333, 0.5155], ["Si", 0.0, 0.6667, 0.5155], ["Si", 0.0, 0.1667, 0.5155], ["C", 0.1667, 0.6667, 0.5009], ["C", 0.3333, 0.0, 0.5009], ["C", 0.1667, 0.1667, 0.5009], ["C", 0.3333, 0.5, 0.5009], ["C", 0.5, 0.8333, 0.5009], ["C", 0.5, 0.3333, 0.5009], ["C", 0.6667, 0.6667, 0.5009], ["C", 0.8333, 0.0, 0.5009], ["C", 0.6667, 0.1667, 0.5009], ["C", 0.8333, 0.5, 0.5009], ["C", 0.0, 0.8333, 0.5009], ["C", 0.0, 0.3333, 0.5009], ["Si", 0.1667, 0.6667, 0.4574], ["Si", 0.3333, 0.0, 0.4574], ["Si", 0.1667, 0.1667, 0.4574], ["Si", 0.3333, 0.5, 0.4574], ["Si", 0.5, 0.8333, 0.4574], ["Si", 0.5, 0.3333, 0.4574], ["Si", 0.6667, 0.6667, 0.4574], ["Si", 0.8333, 0.0, 0.4574], ["Si", 0.6667, 0.1667, 0.4574], ["Si", 0.8333, 0.5, 0.4574], ["Si", 0.0, 0.8333, 0.4574], ["Si", 0.0, 0.3333, 0.4574], ["C", 1.0, 0.5, 0.4431], ["C", 0.1667, 0.8333, 0.4431], ["C", 0.0, 0.0, 0.4431], ["C", 0.1667, 0.3333, 0.4431], ["C", 0.3333, 0.6667, 0.4431], ["C", 0.3333, 0.1667, 0.4431], ["C", 0.5, 0.5, 0.4431], ["C", 0.6667, 0.8333, 0.4431], ["C", 0.5, 1.0, 0.4431], ["C", 0.6667, 0.3333, 0.4431], ["C", 0.8333, 0.6667, 0.4431], ["C", 0.8333, 0.1667, 0.4431], ["Si", 1.0, 0.5, 0.3994], ["Si", 0.1667, 0.8333, 0.3994], ["Si", 0.0, 0.0, 0.3994], ["Si", 0.1667, 0.3333, 0.3994], ["Si", 0.3333, 0.6667, 0.3994], ["Si", 0.3333, 0.1667, 0.3994], ["Si", 0.5, 0.5, 0.3994], ["Si", 0.6667, 0.8333, 0.3994], ["Si", 0.5, 1.0, 0.3994], ["Si", 0.6667, 0.3333, 0.3994], ["Si", 0.8333, 0.6667, 0.3994], ["Si", 0.8333, 0.1667, 0.3994], ["C", 0.1667, 0.6667, 0.3849], ["C", 0.3333, 0.0, 0.3849], ["C", 0.1667, 0.1667, 0.3849], ["C", 0.3333, 0.5, 0.3849], ["C", 0.5, 0.8333, 0.3849], ["C", 0.5, 0.3333, 0.3849], ["C", 0.6667, 0.6667, 0.3849], ["C", 0.8333, 0.0, 0.3849], ["C", 0.6667, 0.1667, 0.3849], ["C", 0.8333, 0.5, 0.3849], ["C", 0.0, 0.8333, 0.3849], ["C", 0.0, 0.3333, 0.3849], ["H", 0.1667, 0.6667, 0.3602], ["H", 0.3333, 0.0, 0.3602], ["H", 0.1667, 0.1667, 0.3602], ["H", 0.3333, 0.5, 0.3602], ["H", 0.5, 0.8333, 0.3602], ["H", 0.5, 0.3333, 0.3602], ["H", 0.6667, 0.6667, 0.3602], ["H", 0.8333, 0.0, 0.3602], ["H", 0.6667, 0.1667, 0.3602], ["H", 0.8333, 0.5, 0.3602], ["H", 0.0, 0.8333, 0.3602], ["H", 0.0, 0.3333, 0.3602], ["Si", 0.9993, 0.5006, 0.9989], ["Si", 0.1617, 0.8339, 0.9984], ["Si", 0.9961, 0.9976, 0.0021], ["Si", 0.1649, 0.3323, 0.9985], ["Si", 0.3331, 0.6706, 0.9996], ["Si", 0.3318, 0.1671, 0.0004], ["Si", 0.5029, 0.5013, 0.0007], ["Si", 0.6637, 0.8329, 0.0005], ["Si", 0.5037, 0.0015, 0.999], ["Si", 0.6651, 0.3331, 0.9999], ["Si", 0.8354, 0.6723, 0.9983], ["Si", 0.8341, 0.1662, 0.0015], ["C", 0.1657, 0.669, 0.0138], ["C", 0.3331, 0.9995, 0.0125], ["C", 0.1655, 0.1665, 0.0145], ["C", 0.3334, 0.5014, 0.0128], ["C", 0.4988, 0.8345, 0.0149], ["C", 0.4989, 0.3328, 0.0149], ["C", 0.6678, 0.6681, 0.0141], ["C", 0.8306, 0.9985, 0.0155], ["C", 0.6668, 0.168, 0.0145], ["C", 0.832, 0.5021, 0.0129], ["C", 0.9997, 0.8335, 0.0152], ["C", 0.0006, 0.3348, 0.0145], ["Si", 0.1665, 0.6673, 0.0575], ["Si", 0.3331, 0.9995, 0.0573], ["Si", 0.1667, 0.1669, 0.058], ["Si", 0.3331, 0.5003, 0.0574], ["Si", 0.4997, 0.8336, 0.0581], ["Si", 0.4999, 0.3332, 0.0582], ["Si", 0.6672, 0.667, 0.0578], ["Si", 0.8325, 0.9994, 0.0585], ["Si", 0.6666, 0.1669, 0.058], ["Si", 0.8332, 0.5006, 0.0572], ["Si", 0.0001, 0.8329, 0.0582], ["Si", 0.0004, 0.334, 0.0578], ["C", 0.1667, 0.5, 0.0724], ["C", 0.3333, 0.8333, 0.0724], ["C", 0.1667, 1.0, 0.0724], ["C", 0.3333, 0.3333, 0.0724], ["C", 0.5, 0.6667, 0.0724], ["C", 0.5, 0.1667, 0.0724], ["C", 0.6667, 0.5, 0.0724], ["C", 0.8333, 0.8333, 0.0724], ["C", 0.6667, 1.0, 0.0724], ["C", 0.8333, 0.3333, 0.0724], ["C", 0.0, 0.6667, 0.0724], ["C", 0.0, 0.1667, 0.0724], ["Si", 0.1667, 0.5, 0.116], ["Si", 0.3333, 0.8333, 0.116], ["Si", 0.1667, 1.0, 0.116], ["Si", 0.3333, 0.3333, 0.116], ["Si", 0.5, 0.6667, 0.116], ["Si", 0.5, 0.1667, 0.116], ["Si", 0.6667, 0.5, 0.116], ["Si", 0.8333, 0.8333, 0.116], ["Si", 0.6667, 1.0, 0.116], ["Si", 0.8333, 0.3333, 0.116], ["Si", 0.0, 0.6667, 0.116], ["Si", 0.0, 0.1667, 0.116], ["C", 0.1667, 0.6667, 0.1306], ["C", 0.3333, 0.0, 0.1306], ["C", 0.1667, 0.1667, 0.1306], ["C", 0.3333, 0.5, 0.1306], ["C", 0.5, 0.8333, 0.1306], ["C", 0.5, 0.3333, 0.1306], ["C", 0.6667, 0.6667, 0.1306], ["C", 0.8333, 0.0, 0.1306], ["C", 0.6667, 0.1667, 0.1306], ["C", 0.8333, 0.5, 0.1306], ["C", 0.0, 0.8333, 0.1306], ["C", 0.0, 0.3333, 0.1306], ["Si", 0.1667, 0.6667, 0.1741], ["Si", 0.3333, 0.0, 0.1741], ["Si", 0.1667, 0.1667, 0.1741], ["Si", 0.3333, 0.5, 0.1741], ["Si", 0.5, 0.8333, 0.1741], ["Si", 0.5, 0.3333, 0.1741], ["Si", 0.6667, 0.6667, 0.1741], ["Si", 0.8333, 0.0, 0.1741], ["Si", 0.6667, 0.1667, 0.1741], ["Si", 0.8333, 0.5, 0.1741], ["Si", 0.0, 0.8333, 0.1741], ["Si", 0.0, 0.3333, 0.1741], ["C", 1.0, 0.5, 0.1884], ["C", 0.1667, 0.8333, 0.1884], ["C", 0.0, 0.0, 0.1884], ["C", 0.1667, 0.3333, 0.1884], ["C", 0.3333, 0.6667, 0.1884], ["C", 0.3333, 0.1667, 0.1884], ["C", 0.5, 0.5, 0.1884], ["C", 0.6667, 0.8333, 0.1884], ["C", 0.5, 1.0, 0.1884], ["C", 0.6667, 0.3333, 0.1884], ["C", 0.8333, 0.6667, 0.1884], ["C", 0.8333, 0.1667, 0.1884], ["Si", 1.0, 0.5, 0.2321], ["Si", 0.1667, 0.8333, 0.2321], ["Si", 0.0, 0.0, 0.2321], ["Si", 0.1667, 0.3333, 0.2321], ["Si", 0.3333, 0.6667, 0.2321], ["Si", 0.3333, 0.1667, 0.2321], ["Si", 0.5, 0.5, 0.2321], ["Si", 0.6667, 0.8333, 0.2321], ["Si", 0.5, 1.0, 0.2321], ["Si", 0.6667, 0.3333, 0.2321], ["Si", 0.8333, 0.6667, 0.2321], ["Si", 0.8333, 0.1667, 0.2321], ["C", 0.1667, 0.6667, 0.2466], ["C", 0.3333, 0.0, 0.2466], ["C", 0.1667, 0.1667, 0.2466], ["C", 0.3333, 0.5, 0.2466], ["C", 0.5, 0.8333, 0.2466], ["C", 0.5, 0.3333, 0.2466], ["C", 0.6667, 0.6667, 0.2466], ["C", 0.8333, 0.0, 0.2466], ["C", 0.6667, 0.1667, 0.2466], ["C", 0.8333, 0.5, 0.2466], ["C", 0.0, 0.8333, 0.2466], ["C", 0.0, 0.3333, 0.2466], ["H", 0.1667, 0.6667, 0.2713], ["H", 0.3333, 0.0, 0.2713], ["H", 0.1667, 0.1667, 0.2713], ["H", 0.3333, 0.5, 0.2713], ["H", 0.5, 0.8333, 0.2713], ["H", 0.5, 0.3333, 0.2713], ["H", 0.6667, 0.6667, 0.2713], ["H", 0.8333, 0.0, 0.2713], ["H", 0.6667, 0.1667, 0.2713], ["H", 0.8333, 0.5, 0.2713], ["H", 0.0, 0.8333, 0.2713], ["H", 0.0, 0.3333, 0.2713], ["Sc", 0.6578, 0.7336, 0.8699], ["O", 0.8363, 0.669, 0.6682], ["O", 0.505, 0.3776, 0.78], ["O", 0.1896, 0.8519, 0.6702], ["O", 0.0562, 0.4104, 0.8374], ["Sc", 0.4285, 0.4086, 0.8217], ["O", 0.5067, 0.691, 0.9044], ["O", 0.1421, 0.8319, 0.9601], ["O", 0.1994, 0.2071, 0.7918], ["Sc", 0.0064, 0.0142, 0.7134], ["O", 0.3969, 0.3803, 0.9063], ["O", 0.4378, 0.011, 0.856], ["O", 0.6821, 0.1603, 0.7843], ["O", 0.1793, 0.643, 0.7881], ["Ta", 0.8052, 0.1465, 0.7559], ["O", 0.5805, 0.2686, 0.9069], ["O", 0.4828, 0.1777, 0.7251], ["O", 0.8585, 0.5095, 0.8901], ["O", 0.8568, 0.8161, 0.7271], ["O", 0.0536, 0.7016, 0.7326], ["O", 0.7053, 0.5417, 0.7287], ["O", 0.6712, 0.0021, 0.7303], ["O", 0.6689, 0.3405, 0.6702], ["Sc", 0.1569, 0.6735, 0.6976], ["O", 0.8711, 0.5089, 0.7749], ["O", 0.8363, 0.1574, 0.964], ["O", 0.6491, 0.3199, 0.9618], ["O", 0.0118, 0.5055, 0.6701], ["Ta", 0.7542, 0.8492, 0.8031], ["Sc", 0.3282, 0.5067, 0.8826], ["Ta", 0.284, 0.8511, 0.8714], ["Ta", 0.5174, 0.8353, 0.9325], ["O", 0.5238, 0.0036, 0.9613], ["Sc", 0.3466, 0.2169, 0.7586], ["O", 0.1604, 0.5199, 0.901], ["Ta", 0.3429, 0.0311, 0.6987], ["O", 0.5162, 0.4904, 0.9627], ["O", 0.3665, 0.5184, 0.7919], ["Sc", 0.528, 0.5657, 0.7615], ["O", 0.2444, 0.3357, 0.8482], ["Sc", 0.0048, 0.1675, 0.9353], ["O", 0.4901, 0.0001, 0.6708], ["Sc", 0.6798, 0.3487, 0.7143], ["O", 0.1289, 0.8699, 0.8496], ["O", 0.1856, 0.3528, 0.6698], ["Sc", 0.4142, 0.7094, 0.8123], ["O", 0.3414, 0.6741, 0.6707], ["Sc", 0.1097, 0.9853, 0.814], ["O", 0.1832, 0.5096, 0.7169], ["Sc", 0.2477, 0.8474, 0.7677], ["Ta", 0.0046, 0.4983, 0.8014], ["O", 0.8374, 0.7656, 0.8995], ["O", 0.0363, 0.835, 0.781], ["O", 0.337, 0.6894, 0.9616], ["O", 0.5813, 0.7706, 0.7803], ["Sc", 0.5321, 0.8654, 0.7012], ["Ta", 0.3381, 0.4943, 0.6996], ["O", 0.6458, 0.9921, 0.91], ["Ta", 0.6577, 0.3617, 0.8677], ["O", 0.0079, 0.5089, 0.9618], ["O", 0.8625, 0.8042, 0.8369], ["Sc", 0.1556, 0.6518, 0.9342], ["Ta", 0.9896, 0.8525, 0.9315], ["O", 0.9897, 0.0796, 0.8329], ["O", 0.3382, 0.1552, 0.668], ["O", 0.8488, 0.1795, 0.6688], ["O", 0.4146, 0.8862, 0.7947], ["O", 0.3393, 0.1795, 0.9616], ["O", 0.9879, 0.3149, 0.7851], ["Ta", 0.888, 0.682, 0.7542], ["O", 0.6641, 0.8335, 0.6701], ["O", 0.7439, 0.6752, 0.7842], ["O", 0.8339, 0.3088, 0.7283], ["O", 0.0783, 0.7645, 0.9017], ["O", 0.9826, 0.1749, 0.728], ["O", 0.0071, 0.0073, 0.6694], ["O", 0.0582, 0.0296, 0.9121], ["O", 0.963, 0.5904, 0.835], ["Ta", 0.0924, 0.2621, 0.8179], ["O", 0.4981, 0.5141, 0.6695], ["Sc", 0.9876, 0.3211, 0.6976], ["O", 0.5058, 0.6652, 0.7188], ["O", 0.3594, 0.3807, 0.7288], ["Ta", 0.9224, 0.6959, 0.8654], ["O", 0.4759, 0.5891, 0.8476], ["O", 0.2969, 0.7075, 0.8517], ["O", 0.8504, 0.7009, 0.961], ["Sc", 0.7084, 0.1796, 0.9323], ["Sc", 0.701, 0.6831, 0.695], ["O", 0.9837, 0.9894, 0.9645], ["O", 0.1564, 0.3168, 0.9614], ["O", 0.3414, 0.8631, 0.7211], ["Sc", 0.5039, 0.0875, 0.8115], ["O", 0.5061, 0.2779, 0.8388], ["O", 0.8986, 0.2442, 0.9087], ["O", 0.2021, 0.0331, 0.7259], ["O", 0.8581, 0.0156, 0.7791], ["O", 0.3125, 0.0493, 0.7894], ["Sc", 0.9638, 0.4015, 0.8792], ["O", 0.6992, 0.5583, 0.8579], ["Ta", 0.479, 0.3307, 0.9376], ["O", 0.3445, 0.833, 0.9122], ["O", 0.6448, 0.8261, 0.9629], ["O", 0.6458, 0.8622, 0.8362], ["O", 0.763, 0.2856, 0.8525]]}, "structure_after_r2scan": {"lattice_angstrom": [[9.228, 5.328, 0.0], [-9.228, 5.328, 0.0], [0.0, 0.0, 43.395]], "sites_fractional": [["Si", 0.0005, 0.5004, 0.6319], ["Si", 0.1694, 0.8377, 0.6315], ["Si", 0.0007, 0.0012, 0.6321], ["Si", 0.1695, 0.3355, 0.6311], ["Si", 0.3357, 0.6693, 0.632], ["Si", 0.3347, 0.1673, 0.6303], ["Si", 0.501, 0.5021, 0.6311], ["Si", 0.6689, 0.8356, 0.6319], ["Si", 0.501, 0.0028, 0.6319], ["Si", 0.6685, 0.3353, 0.6327], ["Si", 0.8361, 0.6673, 0.6311], ["Si", 0.8354, 0.1681, 0.6318], ["C", 0.1684, 0.669, 0.618], ["C", 0.3354, 0.0015, 0.6165], ["C", 0.168, 0.1684, 0.6174], ["C", 0.3349, 0.5028, 0.6171], ["C", 0.5016, 0.8358, 0.6179], ["C", 0.5015, 0.3355, 0.6176], ["C", 0.668, 0.6683, 0.6172], ["C", 0.8343, 0.0008, 0.6173], ["C", 0.6675, 0.168, 0.6178], ["C", 0.8348, 0.5, 0.6172], ["C", 0.0026, 0.8355, 0.6173], ["C", 0.0027, 0.3352, 0.6172], ["Si", 0.1668, 0.667, 0.5739], ["Si", 0.3337, 1.0, 0.5733], ["Si", 0.1666, 0.1669, 0.5736], ["Si", 0.3335, 0.5006, 0.5735], ["Si", 0.5003, 0.8339, 0.5738], ["Si", 0.5005, 0.3338, 0.5737], ["Si", 0.6668, 0.667, 0.5736], ["Si", 0.8333, 0.9998, 0.5738], ["Si", 0.6666, 0.1668, 0.574], ["Si", 0.8335, 0.4996, 0.5738], ["Si", 0.0005, 0.8337, 0.5737], ["Si", 0.0004, 0.3336, 0.5737], ["C", 0.1667, 0.5, 0.5591], ["C", 0.3333, 0.8333, 0.5591], ["C", 0.1667, 1.0, 0.5591], ["C", 0.3333, 0.3333, 0.5591], ["C", 0.5, 0.6667, 0.5591], ["C", 0.5, 0.1667, 0.5591], ["C", 0.6667, 0.5, 0.5591], ["C", 0.8333, 0.8333, 0.5591], ["C", 0.6667, 1.0, 0.5591], ["C", 0.8333, 0.3333, 0.5591], ["C", 0.0, 0.6667, 0.5591], ["C", 0.0, 0.1667, 0.5591], ["Si", 0.1667, 0.5, 0.5155], ["Si", 0.3333, 0.8333, 0.5155], ["Si", 0.1667, 1.0, 0.5155], ["Si", 0.3333, 0.3333, 0.5155], ["Si", 0.5, 0.6667, 0.5155], ["Si", 0.5, 0.1667, 0.5155], ["Si", 0.6667, 0.5, 0.5155], ["Si", 0.8333, 0.8333, 0.5155], ["Si", 0.6667, 1.0, 0.5155], ["Si", 0.8333, 0.3333, 0.5155], ["Si", 0.0, 0.6667, 0.5155], ["Si", 0.0, 0.1667, 0.5155], ["C", 0.1667, 0.6667, 0.5009], ["C", 0.3333, 0.0, 0.5009], ["C", 0.1667, 0.1667, 0.5009], ["C", 0.3333, 0.5, 0.5009], ["C", 0.5, 0.8333, 0.5009], ["C", 0.5, 0.3333, 0.5009], ["C", 0.6667, 0.6667, 0.5009], ["C", 0.8333, 0.0, 0.5009], ["C", 0.6667, 0.1667, 0.5009], ["C", 0.8333, 0.5, 0.5009], ["C", 0.0, 0.8333, 0.5009], ["C", 0.0, 0.3333, 0.5009], ["Si", 0.1667, 0.6667, 0.4574], ["Si", 0.3333, 0.0, 0.4574], ["Si", 0.1667, 0.1667, 0.4574], ["Si", 0.3333, 0.5, 0.4574], ["Si", 0.5, 0.8333, 0.4574], ["Si", 0.5, 0.3333, 0.4574], ["Si", 0.6667, 0.6667, 0.4574], ["Si", 0.8333, 0.0, 0.4574], ["Si", 0.6667, 0.1667, 0.4574], ["Si", 0.8333, 0.5, 0.4574], ["Si", 0.0, 0.8333, 0.4574], ["Si", 0.0, 0.3333, 0.4574], ["C", 1.0, 0.5, 0.4431], ["C", 0.1667, 0.8333, 0.4431], ["C", 0.0, 0.0, 0.4431], ["C", 0.1667, 0.3333, 0.4431], ["C", 0.3333, 0.6667, 0.4431], ["C", 0.3333, 0.1667, 0.4431], ["C", 0.5, 0.5, 0.4431], ["C", 0.6667, 0.8333, 0.4431], ["C", 0.5, 1.0, 0.4431], ["C", 0.6667, 0.3333, 0.4431], ["C", 0.8333, 0.6667, 0.4431], ["C", 0.8333, 0.1667, 0.4431], ["Si", 1.0, 0.5, 0.3994], ["Si", 0.1667, 0.8333, 0.3994], ["Si", 0.0, 0.0, 0.3994], ["Si", 0.1667, 0.3333, 0.3994], ["Si", 0.3333, 0.6667, 0.3994], ["Si", 0.3333, 0.1667, 0.3994], ["Si", 0.5, 0.5, 0.3994], ["Si", 0.6667, 0.8333, 0.3994], ["Si", 0.5, 1.0, 0.3994], ["Si", 0.6667, 0.3333, 0.3994], ["Si", 0.8333, 0.6667, 0.3994], ["Si", 0.8333, 0.1667, 0.3994], ["C", 0.1667, 0.6667, 0.3849], ["C", 0.3333, 0.0, 0.3849], ["C", 0.1667, 0.1667, 0.3849], ["C", 0.3333, 0.5, 0.3849], ["C", 0.5, 0.8333, 0.3849], ["C", 0.5, 0.3333, 0.3849], ["C", 0.6667, 0.6667, 0.3849], ["C", 0.8333, 0.0, 0.3849], ["C", 0.6667, 0.1667, 0.3849], ["C", 0.8333, 0.5, 0.3849], ["C", 0.0, 0.8333, 0.3849], ["C", 0.0, 0.3333, 0.3849], ["H", 0.1667, 0.6667, 0.3602], ["H", 0.3333, 0.0, 0.3602], ["H", 0.1667, 0.1667, 0.3602], ["H", 0.3333, 0.5, 0.3602], ["H", 0.5, 0.8333, 0.3602], ["H", 0.5, 0.3333, 0.3602], ["H", 0.6667, 0.6667, 0.3602], ["H", 0.8333, 0.0, 0.3602], ["H", 0.6667, 0.1667, 0.3602], ["H", 0.8333, 0.5, 0.3602], ["H", 0.0, 0.8333, 0.3602], ["H", 0.0, 0.3333, 0.3602], ["Si", 0.9988, 0.4991, 0.999], ["Si", 0.1614, 0.8329, 0.9985], ["Si", 0.9951, 0.9963, 0.002], ["Si", 0.1638, 0.3308, 0.9986], ["Si", 0.3325, 0.6689, 0.9997], ["Si", 0.3312, 0.1661, 0.0004], ["Si", 0.5022, 0.4996, 0.0006], ["Si", 0.6628, 0.8312, 0.0006], ["Si", 0.5029, 0.9999, 0.999], ["Si", 0.6652, 0.3321, 0.0001], ["Si", 0.8346, 0.6712, 0.9984], ["Si", 0.8338, 0.1651, 0.0015], ["C", 0.1653, 0.6678, 0.0137], ["C", 0.3328, 0.9988, 0.0123], ["C", 0.1649, 0.1651, 0.0143], ["C", 0.3329, 0.5, 0.0127], ["C", 0.4982, 0.8332, 0.0149], ["C", 0.4984, 0.3316, 0.015], ["C", 0.667, 0.6667, 0.0141], ["C", 0.8298, 0.9972, 0.0154], ["C", 0.6666, 0.1668, 0.0144], ["C", 0.8318, 0.5012, 0.0129], ["C", 0.9993, 0.8327, 0.0152], ["C", 0.0001, 0.3337, 0.0145], ["Si", 0.1664, 0.6671, 0.0575], ["Si", 0.333, 0.9993, 0.0573], ["Si", 0.1665, 0.1665, 0.0579], ["Si", 0.333, 0.5, 0.0573], ["Si", 0.4995, 0.8334, 0.058], ["Si", 0.4997, 0.3329, 0.0582], ["Si", 0.6671, 0.6667, 0.0578], ["Si", 0.8324, 0.9992, 0.0585], ["Si", 0.6666, 0.1667, 0.058], ["Si", 0.8331, 0.5004, 0.0572], ["Si", 0.9999, 0.8327, 0.0582], ["Si", 0.0003, 0.3337, 0.0578], ["C", 0.1667, 0.5, 0.0724], ["C", 0.3333, 0.8333, 0.0724], ["C", 0.1667, 1.0, 0.0724], ["C", 0.3333, 0.3333, 0.0724], ["C", 0.5, 0.6667, 0.0724], ["C", 0.5, 0.1667, 0.0724], ["C", 0.6667, 0.5, 0.0724], ["C", 0.8333, 0.8333, 0.0724], ["C", 0.6667, 1.0, 0.0724], ["C", 0.8333, 0.3333, 0.0724], ["C", 0.0, 0.6667, 0.0724], ["C", 0.0, 0.1667, 0.0724], ["Si", 0.1667, 0.5, 0.116], ["Si", 0.3333, 0.8333, 0.116], ["Si", 0.1667, 1.0, 0.116], ["Si", 0.3333, 0.3333, 0.116], ["Si", 0.5, 0.6667, 0.116], ["Si", 0.5, 0.1667, 0.116], ["Si", 0.6667, 0.5, 0.116], ["Si", 0.8333, 0.8333, 0.116], ["Si", 0.6667, 1.0, 0.116], ["Si", 0.8333, 0.3333, 0.116], ["Si", 0.0, 0.6667, 0.116], ["Si", 0.0, 0.1667, 0.116], ["C", 0.1667, 0.6667, 0.1306], ["C", 0.3333, 0.0, 0.1306], ["C", 0.1667, 0.1667, 0.1306], ["C", 0.3333, 0.5, 0.1306], ["C", 0.5, 0.8333, 0.1306], ["C", 0.5, 0.3333, 0.1306], ["C", 0.6667, 0.6667, 0.1306], ["C", 0.8333, 0.0, 0.1306], ["C", 0.6667, 0.1667, 0.1306], ["C", 0.8333, 0.5, 0.1306], ["C", 0.0, 0.8333, 0.1306], ["C", 0.0, 0.3333, 0.1306], ["Si", 0.1667, 0.6667, 0.1741], ["Si", 0.3333, 0.0, 0.1741], ["Si", 0.1667, 0.1667, 0.1741], ["Si", 0.3333, 0.5, 0.1741], ["Si", 0.5, 0.8333, 0.1741], ["Si", 0.5, 0.3333, 0.1741], ["Si", 0.6667, 0.6667, 0.1741], ["Si", 0.8333, 0.0, 0.1741], ["Si", 0.6667, 0.1667, 0.1741], ["Si", 0.8333, 0.5, 0.1741], ["Si", 0.0, 0.8333, 0.1741], ["Si", 0.0, 0.3333, 0.1741], ["C", 1.0, 0.5, 0.1884], ["C", 0.1667, 0.8333, 0.1884], ["C", 0.0, 0.0, 0.1884], ["C", 0.1667, 0.3333, 0.1884], ["C", 0.3333, 0.6667, 0.1884], ["C", 0.3333, 0.1667, 0.1884], ["C", 0.5, 0.5, 0.1884], ["C", 0.6667, 0.8333, 0.1884], ["C", 0.5, 1.0, 0.1884], ["C", 0.6667, 0.3333, 0.1884], ["C", 0.8333, 0.6667, 0.1884], ["C", 0.8333, 0.1667, 0.1884], ["Si", 1.0, 0.5, 0.2321], ["Si", 0.1667, 0.8333, 0.2321], ["Si", 0.0, 0.0, 0.2321], ["Si", 0.1667, 0.3333, 0.2321], ["Si", 0.3333, 0.6667, 0.2321], ["Si", 0.3333, 0.1667, 0.2321], ["Si", 0.5, 0.5, 0.2321], ["Si", 0.6667, 0.8333, 0.2321], ["Si", 0.5, 1.0, 0.2321], ["Si", 0.6667, 0.3333, 0.2321], ["Si", 0.8333, 0.6667, 0.2321], ["Si", 0.8333, 0.1667, 0.2321], ["C", 0.1667, 0.6667, 0.2466], ["C", 0.3333, 0.0, 0.2466], ["C", 0.1667, 0.1667, 0.2466], ["C", 0.3333, 0.5, 0.2466], ["C", 0.5, 0.8333, 0.2466], ["C", 0.5, 0.3333, 0.2466], ["C", 0.6667, 0.6667, 0.2466], ["C", 0.8333, 0.0, 0.2466], ["C", 0.6667, 0.1667, 0.2466], ["C", 0.8333, 0.5, 0.2466], ["C", 0.0, 0.8333, 0.2466], ["C", 0.0, 0.3333, 0.2466], ["H", 0.1667, 0.6667, 0.2713], ["H", 0.3333, 0.0, 0.2713], ["H", 0.1667, 0.1667, 0.2713], ["H", 0.3333, 0.5, 0.2713], ["H", 0.5, 0.8333, 0.2713], ["H", 0.5, 0.3333, 0.2713], ["H", 0.6667, 0.6667, 0.2713], ["H", 0.8333, 0.0, 0.2713], ["H", 0.6667, 0.1667, 0.2713], ["H", 0.8333, 0.5, 0.2713], ["H", 0.0, 0.8333, 0.2713], ["H", 0.0, 0.3333, 0.2713], ["Sc", 0.6539, 0.728, 0.8701], ["O", 0.8339, 0.6662, 0.6682], ["O", 0.4987, 0.3698, 0.7798], ["O", 0.186, 0.8475, 0.6701], ["O", 0.0561, 0.4074, 0.8371], ["Sc", 0.4242, 0.4006, 0.8219], ["O", 0.5038, 0.6865, 0.9045], ["O", 0.1415, 0.8292, 0.96], ["O", 0.1952, 0.1994, 0.7915], ["Sc", 0.0012, 0.008, 0.7131], ["O", 0.4018, 0.3778, 0.9056], ["O", 0.4348, 0.0055, 0.8561], ["O", 0.6747, 0.1501, 0.7839], ["O", 0.1717, 0.6339, 0.7877], ["Ta", 0.8003, 0.1399, 0.7556], ["O", 0.582, 0.2637, 0.907], ["O", 0.4783, 0.1709, 0.7249], ["O", 0.858, 0.5058, 0.8899], ["O", 0.8535, 0.809, 0.7267], ["O", 0.047, 0.6926, 0.7323], ["O", 0.6994, 0.5349, 0.7286], ["O", 0.6671, 0.9951, 0.73], ["O", 0.6662, 0.3374, 0.67], ["Sc", 0.1537, 0.6688, 0.6973], ["O", 0.8646, 0.5017, 0.7749], ["O", 0.8362, 0.1563, 0.964], ["O", 0.6489, 0.3181, 0.9619], ["O", 0.0086, 0.5018, 0.67], ["Ta", 0.7471, 0.8413, 0.803], ["Sc", 0.3266, 0.5004, 0.8831], ["Ta", 0.2808, 0.846, 0.8716], ["Ta", 0.516, 0.8318, 0.9328], ["O", 0.5224, 0.0004, 0.9611], ["Sc", 0.3411, 0.2088, 0.7582], ["O", 0.1584, 0.5133, 0.9013], ["Ta", 0.3384, 0.0257, 0.6983], ["O", 0.5155, 0.4875, 0.9626], ["O", 0.3578, 0.5077, 0.7922], ["Sc", 0.5216, 0.5576, 0.7614], ["O", 0.2404, 0.3286, 0.8483], ["Sc", 0.0035, 0.1654, 0.9355], ["O", 0.4877, 0.9965, 0.6707], ["Sc", 0.6742, 0.3421, 0.714], ["O", 0.1251, 0.8635, 0.8493], ["O", 0.1822, 0.3483, 0.6697], ["Sc", 0.4061, 0.6993, 0.8125], ["O", 0.3386, 0.6699, 0.6708], ["Sc", 0.1048, 0.9785, 0.8139], ["O", 0.18, 0.5048, 0.7167], ["Sc", 0.2417, 0.8393, 0.7675], ["Ta", 0.9975, 0.4901, 0.8014], ["O", 0.8387, 0.7644, 0.8993], ["O", 0.0311, 0.8285, 0.7807], ["O", 0.336, 0.6869, 0.9616], ["O", 0.5729, 0.7602, 0.7806], ["Sc", 0.5268, 0.8593, 0.7007], ["Ta", 0.3342, 0.4888, 0.6994], ["O", 0.6463, 0.9877, 0.9104], ["Ta", 0.6565, 0.3575, 0.8678], ["O", 0.0065, 0.5054, 0.9618], ["O", 0.8589, 0.7978, 0.8362], ["Sc", 0.1546, 0.6467, 0.9345], ["Ta", 0.9902, 0.8501, 0.932], ["O", 0.9858, 0.0759, 0.8327], ["O", 0.3355, 0.1524, 0.6681], ["O", 0.8445, 0.1755, 0.6688], ["O", 0.4079, 0.8772, 0.7948], ["O", 0.3393, 0.1777, 0.9614], ["O", 0.9799, 0.3056, 0.7852], ["Ta", 0.8825, 0.675, 0.7541], ["O", 0.6614, 0.8294, 0.6701], ["O", 0.7377, 0.6678, 0.7838], ["O", 0.828, 0.3013, 0.728], ["O", 0.0776, 0.7607, 0.9015], ["O", 0.9788, 0.1695, 0.7278], ["O", 0.004, 0.004, 0.6693], ["O", 0.0612, 0.0281, 0.9125], ["O", 0.9588, 0.586, 0.8347], ["Ta", 0.0902, 0.2574, 0.8174], ["O", 0.4946, 0.5094, 0.6695], ["Sc", 0.9834, 0.3163, 0.6974], ["O", 0.5006, 0.6594, 0.7188], ["O", 0.3533, 0.3737, 0.7286], ["Ta", 0.9208, 0.6921, 0.8655], ["O", 0.4721, 0.582, 0.8476], ["O", 0.2924, 0.7012, 0.8523], ["O", 0.8497, 0.6987, 0.9609], ["Sc", 0.7064, 0.1758, 0.9327], ["Sc", 0.6969, 0.6769, 0.6947], ["O", 0.9806, 0.9862, 0.9644], ["O", 0.1547, 0.3145, 0.9613], ["O", 0.3366, 0.8573, 0.721], ["Sc", 0.4974, 0.0791, 0.8114], ["O", 0.5048, 0.2731, 0.8388], ["O", 0.8959, 0.2403, 0.9087], ["O", 0.1968, 0.0262, 0.7254], ["O", 0.8507, 0.0064, 0.7785], ["O", 0.3074, 0.0412, 0.7892], ["Sc", 0.9627, 0.397, 0.879], ["O", 0.6968, 0.5544, 0.8588], ["Ta", 0.4812, 0.3287, 0.9379], ["O", 0.3432, 0.8284, 0.9121], ["O", 0.6437, 0.8229, 0.9629], ["O", 0.6401, 0.8545, 0.8362], ["O", 0.7632, 0.2846, 0.8518]]}, "definitions": "The barrier for holes is the channel's valence edge less the insulator's, and that for electrons is the insulator's conduction edge less the channel's. By our own rule, the glass's valence edge passes over one filled level for every 20 anions, which in oxides usually puts it 0.2 to 0.7 eV under the highest, and with nitrogen can put it further. Its conduction edge passes over up to as many empty levels that are spread over fewer than ten atoms.", "run_times": ["r²SCAN and HSE06 on the channel's crystal (8 atoms): 8 s on 16 vCPUs (Intel Xeon).", "melt, quench and vibrations of the glass with PET-MAD, 6 runs (104 atoms): 848 to 2,731 s each on 4 vCPUs (AMD EPYC, Intel Xeon).", "r²SCAN relaxation of the glass in the DFT code, 6 runs (104 atoms): 116 to 658 s each on 16 vCPUs (AMD EPYC, Intel Xeon).", "levels of the glass in the DFT code, once with HSE06 and twice with dielectric-dependent PBE0, 6 runs (104 atoms): 251 to 586 s each on 16 vCPUs (AMD EPYC, Intel Xeon).", "melt and quench of the insulator on the channel with PET-MAD, 10 runs (273 atoms): 531 to 1,534 s each on 16 vCPUs (AMD EPYC, Intel Xeon).", "r²SCAN relaxation of the stack in the DFT code, 10 runs (369 atoms): 210 to 668 s each on 16 vCPUs (Intel Xeon)."]}